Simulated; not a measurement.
{"formula": "BaSnS3", "space_group": "Pnma", "property": "band gap under pressure", "method": {"name": "r²SCAN+rVV10, from cells of slightly less and more volume with the shape and atoms relaxed, at 0 K", "program": "dft", "known_error": "In our tests of r²SCAN on nine mostly stiff crystals without moments, the gap's dE/d ln V was on average 1.0 eV from the measured one and its dE/dP 7 meV per GPa, though a soft crystal's error per GPa can be many times that."}, "notes": ["The slopes leave out spin–orbit coupling, which can change them.", "The remaining notes are on the crystal's structure and ground state.", "The gap in r²SCAN+rVV10 is typically 20 to 30% too narrow, by our tests."], "caution": "Some of these results are doubtful; see the notes after them.", "structure": {"cell": {"a": 8.533, "b": 3.933, "c": 14.56}, "sites": [["Ba", "4c", 0.0775, 0.25, 0.174], ["Sn", "4c", 0.3322, 0.25, 0.9427], ["S", "4c", 0.21, 0.25, 0.7903], ["S", "4c", 0.3387, 0.25, 0.5025], ["S", "4c", 0.4719, 0.25, 0.1011]], "relaxed_in": "r²SCAN+rVV10", "starting_structure": "a calculated one from the Materials Project"}, "values": {"gap_slope_with_pressure_meV_per_GPa": -7.9, "gap_slope_with_log_volume_eV": 0.44, "least_direct_gap_slope_with_log_volume_eV": 0.07, "hydrostatic_bulk_modulus_GPa": 55.6}, "ground_state": {"method": "r²SCAN+rVV10", "program": "dft", "energy_above_hull_meV_per_atom": 0, "band_gap_eV": 1.15, "band_gap_with_spin_orbit_eV": 1.15, "magnetic_order": "none"}, "notes_on_the_results": {"notes": ["With 2% less and more volume (steps of 0.02 in ln V), and the shape and atoms relaxed, the pressure changes by +1.17 and −1.06 GPa, which is a bulk modulus of 55.6 GPa. Each 1% of volume changes a by 0.40%, b by 0.29% and c by 0.31%.", "The r²SCAN+rVV10 gap changes by −9 meV when squeezed and by +9 meV when stretched, so dE/d ln V is 0.44 eV and dE/dP is −7.9 meV per GPa.", "The least direct gap changes by −2 meV when squeezed and by +1 meV when stretched, so its dE/d ln V is 0.07 eV and its dE/dP is −1.3 meV per GPa.", "A slope of under 1 eV in the volume is within the method's error, so even its sign is unsure."]}, "run_times": {"this_property": ["r²SCAN+rVV10 relaxation in a fixed cell, 8 runs (20 atoms, 84 k-points): from 13 s (2 steps) to 25 s (6 steps) on 16 vCPUs (AMD EPYC), summing to 2.5 min.", "r²SCAN+rVV10 single point with band energies, 3 runs (20 atoms, 20 k-points, bands at 51 k-points): 10 to 13 s each on 16 vCPUs (AMD EPYC), summing to 35 s.", "Together these used 49 vCPU-minutes."]}}